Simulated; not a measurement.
{"formula": "TlSbO3", "space_group": "P-31c", "property": "one free layer's structure and bands, and the energy to peel it off the crystal", "method": {"name": "r²SCAN+rVV10, with HSE06 for the gap that is marked so", "program": "dft", "known_error": "In our tests its exfoliation energies lay within the wide scatter of measurements for three crystals and 35% under the one measurement for a fourth, the gaps of 11 monolayers were on average a fifth narrower than tunnelling spectra give on a substrate (which itself narrows them), and the ionisation energies of three dichalcogenides were within 0.15 eV of the usual values on a substrate, so that with the narrow gaps their affinities came out 0.4 to 0.6 eV too large, while wide-gap BN's ionisation energy was 1.5 eV too small. Those tests were all without HSE06."}, "notes": ["The layer's other figures leave out spin–orbit coupling.", "The layer was relaxed with about 14 Å of vacuum between its images, keeping its symmetry, and wasn't tested for distortions or unstable vibrations. Its cell is converged to about 0.3% by its stress, with any steps made between relaxations in fixed cells.", "The space group and the ground state are the bulk crystal's, as are the sizes of the errors in the later notes, though their warnings about the method hold for the layer too.", "The remaining notes are on the crystal's structure and ground state.", "The gap in r²SCAN+rVV10 is typically 20 to 30% too narrow, by our tests."], "caution": "Some of these results are doubtful; see the notes after them.", "structure": {"free_layer": {"layer_group_in_its_standard_setting": "p-31m", "cell": {"a": 5.303, "b": 5.303, "gamma": 120.0}, "columns": ["element", "x", "y", "height_Å"], "atoms": [["Tl", 0.0, 0.0, -2.634], ["Tl", 0.0, 0.0, 2.634], ["Sb", 0.3333, 0.6667, 0.0], ["Sb", 0.6667, 0.3333, 0.0], ["O", 0.0, 0.621, -1.107], ["O", 0.379, 0.379, -1.107], ["O", 0.621, 0.0, -1.107], ["O", 0.0, 0.379, 1.107], ["O", 0.379, 0.0, 1.107], ["O", 0.621, 0.621, 1.107]], "relaxed_in": "r²SCAN+rVV10"}, "bulk_crystal": {"cell": {"a": 5.322, "c": 14.044}, "sites": [["Tl", "4f", "1/3", "2/3", 0.5628], ["Sb", "2a", 0, 0, 0.25], ["Sb", "2c", "1/3", "2/3", 0.25], ["O", "12i", 0.0477, 0.3333, 0.1711]], "relaxed_in": "r²SCAN+rVV10", "starting_structure": "a calculated one from the Open Quantum Materials Database"}}, "values": {"exfoliation_energy_meV_per_Å2": 17.1, "exfoliation_energy_meV_per_atom": 42, "layer_band_gap_eV": 3.47, "layer_gap_is_direct": false, "layer_least_direct_gap_eV": 3.74, "layer_valence_top_at": "K", "layer_conduction_bottom_at": "Γ", "layer_band_gap_hse06_eV": 4.09, "layer_band_gap_with_spin_orbit_eV": 3.41, "layer_ionisation_energy_eV": 5.97, "layer_electron_affinity_eV": 2.5, "layer_magnetic_order": "none", "layer_thickness_between_outermost_nuclei_Å": 5.27, "layer_strain_when_freed_percent": -0.4, "layer_spacing_in_the_crystal_Å": 7.02, "shortest_contact_between_layers_Å": 3.54}, "ground_state": {"method": "r²SCAN+rVV10", "program": "dft", "energy_above_hull_meV_per_atom": 0, "magnetic_order": "none"}, "notes_on_the_results": {"notes": ["Where the edges lie is less sure than the gap, since other valleys may come close.", "In HSE06, by the DFT code, at the same positions and without spin–orbit coupling, the layer's gap is 4.09 eV, indirect by 0.29 eV. The crystal's gap in HSE06 is 3.24 eV.", "In the DFT code's r²SCAN+rVV10, the layer's gap is 3.41 eV with spin–orbit coupling and 3.47 eV without.", "The shortest contact between the crystal's layers is Tl–Tl, which may be partly a chemical bond, unlike those in the van der Waals crystals of our tests."]}, "run_times": {"this_property": ["r²SCAN+rVV10 single point, 4 runs: from 9 s (10 atoms, 25 k-points, cell with vacuum) to 12 s (20 atoms, 50 k-points) on 4 vCPUs (AMD EPYC), summing to 41 s.", "r²SCAN+rVV10 single point (20 atoms, 50 k-points): 6 s on 16 vCPUs (AMD EPYC).", "r²SCAN+rVV10 relaxation in a fixed cell, 3 runs (10 atoms, 25 k-points, cell with vacuum): from 13 s to 14 s (both of those: 4 steps) on 4 vCPUs (AMD EPYC), summing to 41 s.", "r²SCAN+rVV10 single point with band energies, 2 runs (10 atoms, 25 k-points, bands at 39 k-points, cell with vacuum): 8 to 9 s each on 16 vCPUs (AMD EPYC).", "r²SCAN+rVV10 single point with band energies, 2 runs (10 atoms, 25 k-points, cell with vacuum): 13 s (bands at 14 k-points) and 13 s (bands at 13 k-points) on 4 vCPUs (AMD EPYC).", "HSE06 single point with band energies, 2 runs (bands at 2 k-points): 18 s (10 atoms, 16 k-points, cell with vacuum) and 50 s (20 atoms, 48 k-points) on 16 vCPUs (AMD EPYC).", "r²SCAN+rVV10+SOC single point with band energies (10 atoms, 16 k-points, bands at 12 k-points, cell with vacuum): 10 s on 16 vCPUs (AMD EPYC).", "Together these used 34 vCPU-minutes."]}}